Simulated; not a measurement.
{"material": "Cr(110) on MoO₃(100) (molybdite structure)", "family": "metal films on ceramics with which they would react", "design": {"metal": "Cr(110)", "substrate": "MoO3(100)"}, "interface": "Cr(110) on MoO₃(100) (molybdite structure)", "metal_structure": "bcc", "model": "A clean film on a clean face, at 0 K. It is strained to a common cell with at least six of its atoms to a layer, and never to a smaller one or a multiple of that, even where the two lattices match, so it usually meets the face at many different sites. The work of adhesion is the work to part them, or twice the metal's surface energy if that is less. The contact angle follows from it by the Young–Dupré equation.", "method": "r²SCAN+rVV10 with PAW at 450 eV, in our DFT code. The learned potential PET-MAD searched for the face's reconstruction and the film's placing, and DFT relaxed the lowest that it found, with the ceramic's lower half held and the film's outer layers rigid. There is no dipole correction. Each material's crystal and surface energy, and an insulator's band edges, were calculated once beforehand, and aren't among this design's timed runs.", "check_against_measurements": {"summary": "This method failed its check. On 45 pairs that would react, changes in the work of adhesion were 1.3 J/m² from those of liquid drops, mostly read at second hand, where 0.45 was allowed and predicting none gives 0.94. Under half of the large changes had the right sign. The drops' works were divided by 0.78, for temperature. A real drop lies on the products of its reaction, while this film lies on the unreacted crystal. The angle was not scored, and the height and any barrier are unchecked.", "properties": {}}, "warnings": ["A barrier below about 1 eV may be no barrier at all, since r²SCAN's Fermi level stops near its own conduction edge, which lies up to 0.8 eV below HSE06's.", "This method makes chromium far too magnetic, with 2.4 to 2.8 μB inside test films and a lattice constant of 2.945 Å in our DFT code, and 2.7 μB and 2.950 Å for the crystal in VASP, against a measured 0.62 μB and 2.884 Å (as quoted by Harris-Lee et al. 2021, arXiv:2103.02532). Held nonmagnetic, in cells of other strains, its surface energy was a quarter higher, and its work to part about 0.1 J/m² higher on three oxides and 1.0 higher on one nitride. So its values needn't be real chromium's.", "The pair was screened for reactions by a potential with no spin, which can miss this metal's.", "There is no Hubbard U, and no spin unless the metal is a magnet, so electrons that pass to the oxide's cations are poorly described."], "work_of_adhesion_J_per_m2": 2.68, "work_to_part_J_per_m2": 2.68, "work_to_part_before_sides_relax_J_per_m2": 5.82, "work_to_part_by_PET_MAD_J_per_m2": 2.38, "given_back_as_sides_relax_J_per_m2": {"film": 0.09, "ceramic": 3.04}, "contact_angle_degrees": 98, "metal_surface_energy_J_per_m2": 3.13, "ceramic_surface_energy_mean_of_both_faces_J_per_m2": 0.21, "first_layer_above_highest_ceramic_atom_angstrom": 1.21, "first_layer_to_nearest_ceramic_atom": {"Cr–O": {"least_angstrom": 1.9, "mean_angstrom": 2.06, "film_atoms": 12, "film_atoms_near_the_least": 11, "near_means_within_angstrom": 0.35}, "Cr–Mo": {"least_angstrom": 3.27, "mean_angstrom": 3.58, "film_atoms": 12, "film_atoms_near_the_least": 8, "near_means_within_angstrom": 0.35}}, "in_the_top_angstrom_of_a_cell_of_the_bare_face": "1 O", "area_angstrom2": 71.8, "film_principal_strains": [0.0143, -0.0384], "angle_as_laid_between_film_shortest_in_plane_bond_and_face_shortest_repeat_degrees": 7.6, "k_mesh": [3, 3, 1], "electron_barrier_with_HSE06_edges_eV": 0.36, "ceramic_HSE06_gap_on_its_mesh_eV": 3.27, "barrier_range_over_the_middle_atoms_eV": 1.2, "barrier_definition": "The bulk's HSE06 conduction edge, lined up on the electrostatic potential at the slab's middle atoms, less the slab's r²SCAN+rVV10 Fermi level. The range is the span of those atoms' line-ups. That span is between single sites of a thin, relaxed slab, and isn't the mean's error. In 173 test designs the innermost atoms alone moved the mean by at most about 0.25 eV.", "bulk_HSE06_and_r2SCAN_edges_seconds_on_16_CPUs": 131, "crystals": ["MoO₃ is indexed in Pnma, with a = 13.792 Å, b = 3.677 Å, c = 3.905 Å, as DFT relaxed it."], "structure_relaxed_by_PET_MAD": {"cell_angstrom": [[-7.353, 3.905, 0.0], [-3.677, -7.81, 0.0], [0.0, 0.0, 31.483]], "elements": ["O", "O", "O", "O", "O", "Mo", "Mo", "Mo", "Mo", "Mo", "O", "O", "O", "O", "O", "O", "O", "O", "O", "O", "O", "O", "O", "O", "O", "O", "O", "O", "O", "O", "Mo", "Mo", "Mo", "Mo", "Mo", "O", "O", "O", "O", "O", "O", "O", "O", "O", "O", "Mo", "Mo", "Mo", "Mo", "Mo", "O", "O", "O", "O", "O", "O", "O", "O", "O", "O", "O", "O", "O", "O", "O", "O", "O", "O", "O", "O", "Mo", "Mo", "Mo", "Mo", "Mo", "O", "O", "O", "O", "O", "Cr", "Cr", "Cr", "Cr", "Cr", "Cr", "Cr", "Cr", "Cr", "Cr", "Cr", "Cr", "Cr", "Cr", "Cr", "Cr", "Cr", "Cr", "Cr", "Cr", "Cr", "Cr", "Cr", "Cr", "Cr", "Cr", "Cr", "Cr", "Cr", "Cr", "Cr", "Cr", "Cr", "Cr", "Cr", "Cr", "Cr", "Cr", "Cr", "Cr", "Cr", "Cr", "Cr", "Cr", "Cr", "Cr", "Cr", "Cr"], "positions_angstrom": [[-4.598, -1.819, 5.5], [-4.598, 2.086, 5.5], [-0.921, -1.819, 5.5], [-4.598, -5.724, 5.5], [-8.274, -1.819, 5.5], [-4.598, -1.655, 7.159], [-4.598, 2.25, 7.159], [-0.921, -1.655, 7.159], [-4.598, -5.56, 7.159], [-8.274, -1.655, 7.159], [-4.598, -3.825, 7.38], [-4.598, 0.08, 7.38], [-8.274, 0.08, 7.38], [-0.921, 0.08, 7.38], [-8.274, -3.825, 7.38], [-6.436, -1.954, 7.696], [-6.436, 1.951, 7.696], [-2.76, -1.954, 7.696], [-6.436, -5.859, 7.696], [-2.76, -5.859, 7.696], [-4.597, -1.952, 9.528], [-4.597, 1.953, 9.528], [-0.921, -1.952, 9.528], [-4.597, -5.857, 9.528], [-8.274, -1.952, 9.528], [-6.436, -0.08, 9.838], [-10.112, -3.985, 9.838], [-2.759, -0.08, 9.838], [-6.436, -3.985, 9.838], [-2.759, -3.985, 9.838], [-6.435, -2.256, 10.062], [-6.435, 1.65, 10.062], [-2.759, -2.256, 10.062], [-6.435, -6.161, 10.062], [-10.112, -2.256, 10.062], [-6.434, -2.087, 11.723], [-6.434, 1.818, 11.723], [-2.758, -2.087, 11.723], [-6.434, -5.992, 11.723], [-10.111, -2.087, 11.723], [-4.64, -0.159, 12.442], [-8.274, -4.027, 12.518], [-0.868, -0.125, 12.489], [-4.571, -4.0, 12.542], [-8.303, -0.156, 12.512], [-4.622, -0.294, 14.093], [-8.278, -4.217, 14.167], [-0.874, -0.309, 14.141], [-4.56, -4.209, 14.194], [-8.286, -0.301, 14.165], [-4.632, -2.036, 14.375], [-4.583, 1.827, 14.368], [-8.234, 1.844, 14.362], [-4.582, -5.966, 14.364], [-8.253, -2.049, 14.415], [-6.442, -3.916, 14.82], [-6.441, -0.002, 14.806], [-2.725, -3.915, 14.846], [-2.771, -0.098, 14.72], [-10.074, -3.928, 14.801], [-4.658, -0.091, 16.662], [-8.274, -3.979, 16.565], [-0.888, -0.064, 16.432], [-4.616, -3.991, 16.433], [-8.249, -0.038, 16.651], [-6.428, -2.005, 17.245], [-6.447, 2.084, 16.958], [-2.796, -1.948, 17.046], [-6.457, -5.962, 16.757], [-2.696, -5.767, 17.046], [-6.441, -3.715, 16.889], [-6.442, 0.333, 16.892], [-2.779, -3.812, 17.093], [-2.757, 0.085, 16.78], [-10.126, -3.699, 17.055], [-6.395, -4.354, 18.76], [-6.328, 0.34, 18.865], [-3.766, -4.03, 18.826], [-2.719, 0.105, 18.79], [-11.119, -3.43, 18.802], [-12.351, -4.481, 19.978], [-16.125, -2.463, 20.044], [-13.61, -7.056, 20.016], [-17.18, -5.105, 20.027], [-14.649, -9.62, 19.949], [-18.672, -7.659, 20.075], [-13.962, -2.131, 19.896], [-9.887, -4.121, 20.031], [-14.816, -4.768, 20.082], [-11.345, -6.674, 20.055], [-16.172, -7.28, 19.998], [-12.456, -9.371, 20.102], [-14.276, -3.468, 21.947], [-10.605, -5.423, 21.956], [-15.484, -6.086, 21.974], [-11.829, -8.008, 21.926], [-16.729, -8.658, 21.902], [-13.062, -10.614, 21.992], [-11.821, -3.13, 21.901], [-15.505, -1.174, 21.98], [-13.053, -5.714, 21.988], [-16.72, -3.814, 21.957], [-14.279, -8.323, 21.966], [-17.953, -6.395, 21.957], [-12.439, -4.438, 23.9], [-16.116, -2.485, 23.9], [-13.664, -7.041, 23.9], [-17.341, -5.088, 23.9], [-14.89, -9.644, 23.9], [-18.566, -7.692, 23.9], [-13.664, -2.16, 23.901], [-9.988, -4.112, 23.901], [-14.89, -4.763, 23.901], [-11.213, -6.716, 23.901], [-16.115, -7.366, 23.901], [-12.439, -9.319, 23.901], [-14.277, -3.461, 25.983], [-10.601, -5.414, 25.983], [-15.503, -6.065, 25.983], [-11.826, -8.017, 25.983], [-16.728, -8.668, 25.983], [-13.052, -10.621, 25.983], [-11.826, -3.136, 25.983], [-15.503, -1.183, 25.983], [-13.052, -5.739, 25.983], [-16.728, -3.787, 25.983], [-14.277, -8.343, 25.983], [-17.954, -6.39, 25.983]]}, "structure_relaxed_by_DFT": {"cell_angstrom": [[-7.353, 3.905, 0.0], [-3.677, -7.81, 0.0], [0.0, 0.0, 31.483]], "elements": ["O", "O", "O", "O", "O", "Mo", "Mo", "Mo", "Mo", "Mo", "O", "O", "O", "O", "O", "O", "O", "O", "O", "O", "O", "O", "O", "O", "O", "O", "O", "O", "O", "O", "Mo", "Mo", "Mo", "Mo", "Mo", "O", "O", "O", "O", "O", "O", "O", "O", "O", "O", "Mo", "Mo", "Mo", "Mo", "Mo", "O", "O", "O", "O", "O", "O", "O", "O", "O", "O", "O", "O", "O", "O", "O", "O", "O", "O", "O", "O", "Mo", "Mo", "Mo", "Mo", "Mo", "O", "O", "O", "O", "O", "Cr", "Cr", "Cr", "Cr", "Cr", "Cr", "Cr", "Cr", "Cr", "Cr", "Cr", "Cr", "Cr", "Cr", "Cr", "Cr", "Cr", "Cr", "Cr", "Cr", "Cr", "Cr", "Cr", "Cr", "Cr", "Cr", "Cr", "Cr", "Cr", "Cr", "Cr", "Cr", "Cr", "Cr", "Cr", "Cr", "Cr", "Cr", "Cr", "Cr", "Cr", "Cr", "Cr", "Cr", "Cr", "Cr", "Cr", "Cr"], "positions_angstrom": [[-4.598, -1.819, 5.5], [-4.598, 2.086, 5.5], [-0.921, -1.819, 5.5], [-4.598, -5.724, 5.5], [-8.274, -1.819, 5.5], [-4.598, -1.655, 7.159], [-4.598, 2.25, 7.159], [-0.921, -1.655, 7.159], [-4.598, -5.56, 7.159], [-8.274, -1.655, 7.159], [-4.598, -3.825, 7.38], [-4.598, 0.08, 7.38], [-8.274, 0.08, 7.38], [-0.921, 0.08, 7.38], [-8.274, -3.825, 7.38], [-6.436, -1.954, 7.696], [-6.436, 1.951, 7.696], [-2.76, -1.954, 7.696], [-6.436, -5.859, 7.696], [-2.76, -5.859, 7.696], [-4.597, -1.952, 9.528], [-4.597, 1.953, 9.528], [-0.921, -1.952, 9.528], [-4.597, -5.857, 9.528], [-8.274, -1.952, 9.528], [-6.436, -0.08, 9.838], [-10.112, -3.985, 9.838], [-2.759, -0.08, 9.838], [-6.436, -3.985, 9.838], [-2.759, -3.985, 9.838], [-6.435, -2.256, 10.062], [-6.435, 1.65, 10.062], [-2.759, -2.256, 10.062], [-6.435, -6.161, 10.062], [-10.112, -2.256, 10.062], [-6.434, -2.087, 11.723], [-6.434, 1.818, 11.723], [-2.758, -2.087, 11.723], [-6.434, -5.992, 11.723], [-10.111, -2.087, 11.723], [-4.652, -0.161, 12.393], [-8.306, -4.041, 12.417], [-0.909, -0.14, 12.407], [-4.575, -4.025, 12.442], [-8.28, -0.159, 12.358], [-4.649, -0.232, 14.051], [-8.314, -4.138, 14.073], [-0.926, -0.228, 14.065], [-4.597, -4.142, 14.103], [-8.288, -0.207, 14.016], [-4.647, -2.04, 14.311], [-4.631, 1.845, 14.289], [-8.271, 1.831, 14.272], [-4.625, -5.962, 14.285], [-8.286, -2.018, 14.296], [-6.476, -3.951, 14.75], [-6.483, -0.059, 14.803], [-2.73, -3.953, 14.78], [-2.809, -0.121, 14.718], [-10.122, -3.955, 14.736], [-4.638, -0.142, 16.702], [-8.326, -4.044, 16.525], [-0.916, -0.136, 16.408], [-4.638, -4.062, 16.393], [-8.274, -0.08, 16.942], [-6.458, -2.018, 17.063], [-6.462, 2.004, 16.865], [-2.792, -2.011, 16.963], [-6.484, -5.935, 16.724], [-2.712, -5.83, 16.858], [-6.465, -3.734, 16.806], [-6.459, 0.263, 16.864], [-2.819, -3.787, 16.876], [-2.774, 0.137, 16.766], [-10.15, -3.71, 16.899], [-6.23, -4.29, 18.736], [-6.256, 0.348, 18.858], [-3.444, -4.074, 18.788], [-2.563, 0.152, 18.768], [-10.883, -3.515, 18.764], [-12.179, -4.379, 20.002], [-15.995, -2.516, 20.048], [-13.449, -7.046, 20.145], [-17.028, -5.057, 20.076], [-14.63, -9.653, 19.92], [-18.455, -7.628, 20.116], [-13.538, -2.08, 19.905], [-9.694, -4.132, 20.109], [-14.629, -4.746, 20.129], [-11.136, -6.666, 20.152], [-15.942, -7.364, 19.991], [-12.167, -9.32, 20.158], [-14.067, -3.443, 22.16], [-10.407, -5.386, 22.156], [-15.306, -6.061, 22.178], [-11.625, -7.982, 22.187], [-16.517, -8.647, 22.127], [-12.86, -10.597, 22.17], [-11.635, -3.109, 22.132], [-15.289, -1.168, 22.158], [-12.851, -5.7, 22.195], [-16.515, -3.785, 22.184], [-14.09, -8.305, 22.173], [-17.736, -6.383, 22.16], [-12.238, -4.416, 24.261], [-15.915, -2.463, 24.261], [-13.464, -7.019, 24.261], [-17.14, -5.066, 24.261], [-14.689, -9.622, 24.261], [-18.366, -7.67, 24.261], [-13.464, -2.138, 24.261], [-9.787, -4.09, 24.261], [-14.689, -4.741, 24.261], [-11.013, -6.694, 24.261], [-15.915, -7.344, 24.261], [-12.238, -9.297, 24.261], [-14.077, -3.439, 26.343], [-10.4, -5.392, 26.343], [-15.302, -6.043, 26.343], [-11.626, -7.995, 26.343], [-16.528, -8.646, 26.343], [-12.851, -10.599, 26.343], [-11.626, -3.114, 26.343], [-15.302, -1.161, 26.343], [-12.851, -5.717, 26.343], [-16.528, -3.765, 26.343], [-14.077, -8.321, 26.343], [-17.753, -6.368, 26.343]]}, "notes_on_the_results": {"warnings": ["The ceramic's top, from which the height is taken, is at its highest O, and 0.23 Å above the bare face's. Of the atoms in its outer 1 Å, 5 of 5 O have risen by 0.11 to 0.24 Å.", "The ceramic itself would cleave for less than the work of adhesion, at 0.42 J/m².", "By PET-MAD's energies of known phases, these two would react, by 0.07 eV an atom. This is their contact before any new phase has grown."]}, "run_times": ["search of a film's placings with PET-MAD (128 atoms): 185 s on 16 vCPUs (Intel Xeon).", "r²SCAN+rVV10 relaxation of a slab in our DFT code (128 atoms): 2,423 s on 60 vCPUs (AMD EPYC).", "r²SCAN+rVV10 relaxation of a slab in our DFT code, 5 runs (48 to 80 atoms): 38 to 751 s each on 16 vCPUs (AMD EPYC, Intel Xeon).", "r²SCAN+rVV10 levels of a slab in our DFT code (128 atoms): 112 s on 60 vCPUs (AMD EPYC)."]}